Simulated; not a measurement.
{"formula": "Zr7Ir2Te2", "space_group": "Imm2", "property": "Mössbauer parameters", "of": {"nucleus": "193Ir"}, "method": {"name": "r²SCAN", "program": "dft", "known_error": "These runs use's own PAW data, which differ from the ground state's."}, "notes": ["Spin–orbit coupling is left out, which can move the gradients at and beside Ir and Te. In our tests it moved some heavy elements' by next to nothing, and Bi's in Bi₂Se₃ by over half."], "structure": {"cell": {"a": 3.666, "b": 14.723, "c": 9.055}, "sites": [["Zr", "2a", 0, 0, 0], ["Zr", "4d", 0, 0.1323, 0.4259], ["Zr", "4d", 0, 0.3193, 0.6338], ["Zr", "4d", 0, 0.3495, 0.2645], ["Ir", "4d", 0, 0.2365, 0.9402], ["Te", "2a", 0, 0, 0.6724], ["Te", "2b", 0, 0.5, 0.7683]], "relaxed_in": "r²SCAN", "starting_structure": "a calculated one, made by putting other elements into a structure from the Materials Project or the Crystallography Open Database and relaxing it with the learned potential PET-OMat"}, "values": {"sites": {"Ir": {"isomer_shift_mm_per_s": 2.71, "quadrupole_splitting_mm_per_s": 4.99, "Vzz_1e21_V_per_m2": 31.4, "asymmetry": 0.42, "Vzz_axis": "along a"}}}, "ground_state": {"method": "r²SCAN", "program": "dft", "energy_above_hull_meV_per_atom": 35, "magnetic_order": "none"}, "notes_on_the_results": {"notes": ["The parameters are for atoms at rest. Velocities are for the γ ray of 73 keV. The splitting has the sign of eQVzz, for the ground level's tabulated quadrupole moment Q of +751 mb (Stone, IAEA, INDC(NDS)-0833, 2021).", "By Löwdin's projections in the DFT code, Ir's d orbitals hold 7.90 electrons, and dxy + dx²−y² − (dxz + dyz)/2 − dz² is +0.01, with z along the axis of Vzz. These counts move charge from anions to cations, so they compare only between sites with like neighbours, and to about 0.03 electron. A positive imbalance makes Vzz more positive, but uneven p orbitals, which aren't counted, often outweigh it.", "The isomer shift is against Ir metal, from the density at the nucleus by a straight line that is fitted to the measured shifts of 7 sites. So few sites make the known error itself unsure, and five of them are complex ions, which we calculated in salts of our own choice."]}, "run_times": {"this_property": ["r²SCAN single point with electric field gradients (11 atoms, 864 k-points): 3.0 min on 4 vCPUs (Intel Xeon).", "r²SCAN single point with electric field gradients on a coarser k-mesh as a check (11 atoms, 432 k-points): 1.9 min on 4 vCPUs (Intel Xeon).", "r²SCAN single point (11 atoms, 432 k-points): 22 s on 16 vCPUs (AMD EPYC).", "Together these used 26 vCPU-minutes."]}}